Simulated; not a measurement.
{"formula": "MgMnF4", "space_group": "C2/c", "property": "altermagnetism and spin splitting", "method": {"name": "r²SCAN+U (U = 1.7 eV on Mn)", "program": "dft", "known_error": "Its classing of a given order agreed with a second analysis for all 137 antiferromagnets in our tests, so it is as sure as the calculated order and structure."}, "notes": ["These values belong to the calculated collinear order, which may well not be the real one, and another order would have others.", "The remaining notes are on the crystal's structure and ground state.", "In our tests on five chlorides and bromides, the gap in r²SCAN with a U was up to 1.5 eV too narrow. We have tested no fluoride, whose gap may be several eV too narrow.", "r²SCAN+U can choose the wrong magnetic order, or give one to a crystal that really has none."], "caution": "The crystal's structure or ground state is in some doubt; see the notes after the results.", "structure": {"cell": {"a": 6.903, "b": 10.793, "c": 4.961, "beta": 132.11}, "sites": [["Mg", "4e", 0, 0.0874, 0.25], ["Mn", "4e", 0, 0.6497, 0.25], ["F", "8f", 0.1708, 0.206, 0.1705], ["F", "8f", 0.2359, 0.039, 0.7742]], "relaxed_in": "r²SCAN+U (U = 1.7 eV on Mn)", "starting_structure": "a calculated one from the Alexandria database"}, "values": {"is_altermagnet": false, "largest_spin_moment_within_a_sphere_μB": 4.28}, "ground_state": {"method": "r²SCAN+U", "program": "dft", "energy_above_hull_meV_per_atom": 38, "magnetic_order": "antiferromagnetic", "kind_of_order_is_decided_in_this_method": false}, "notes_on_the_results": {"notes": ["In the calculated order, spins are parallel out to 3.36 Å, and opposed in all of the Mn–Mn pairs at 4.07 Å and in none at 4.96 Å. The real crystal's pattern can be another.", "It isn't an altermagnet, since a translation takes one spin's atoms to the other's, which makes the two spins' bands the same at every k-point. None of the orders that were searched is one.", "The remaining notes are on the crystal's structure and ground state.", "Another structure of this formula, one from Alexandria in space group P2_1/c, lies 31 meV per atom below the crystal.", "The magnetic order is undecided, since the lowest states are too close to rank with confidence.", "The gap depends on the order: in r²SCAN+U and on the same k-points, another state, with a net moment of 5.0 μB per formula unit, has a gap that is 0.34 eV narrower."]}}